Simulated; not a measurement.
{"formula": "NbFe2Ru", "space_group": "F-43m", "property": "magnetocrystalline anisotropy and orbital moments", "method": {"name": "r²SCAN with spin–orbit coupling, by second variation with a local stand-in for r²SCAN's exchange–correlation kernel in the spins' response", "program": "dft", "known_error": "We haven't tested its orbital moments against measurements."}, "notes": ["Orbital moments are means over a site's atoms, within atomic spheres, in second variation, and positive where parallel to the atom's spin.", "The finest k-mesh has 729 points, with 44 empty bands and a smearing of 0.1 eV.", "An element's sites are numbered as they come in the structure.", "The remaining notes are on the crystal's structure and ground state.", "r²SCAN puts the magnetic metals Cr, Fe and Co too low in energy beside many of their compounds, so one that has been made can seem unstable, most of all where that element is among its competing phases.", "r²SCAN can give a metal moments that are too large, or that the real one lacks, and can choose the wrong order."], "values": {"anisotropy_constant_MJ_per_m3": null, "spin_magnetisation_T": 1.07, "orbital_moments_μB": {"spins along a": {"Nb": -0.011, "Fe1": 0.058, "Fe2": 0.041, "Ru": 0.021}}}, "structure": {"cell": {"a": 6.048}, "sites": [["Nb", "4a", 0, 0, 0], ["Fe", "4b", 0.5, 0.5, 0.5], ["Fe", "4c", 0.25, 0.25, 0.25], ["Ru", "4d", 0.75, 0.75, 0.75]], "relaxed_in": "r²SCAN", "starting_structure": "a calculated one from the Open Quantum Materials Database"}, "ground_state": {"method": "r²SCAN", "program": "dft", "energy_above_hull_meV_per_atom": 69, "magnetic_order": "ferromagnetic"}, "notes_on_the_results": {"notes": ["Spin–orbit coupling is added to the collinear state by second variation. In r²SCAN the spin moments within atomic spheres are Nb −0.36, Fe1 3.16, Fe2 2.12, Ru 0.61 μB.", "The crystal and its order are cubic, so to second order in the coupling no direction is favoured. The fourth-order constant that is left isn't calculated. In a metal it is usually some hundredths of a MJ/m³, but can be much more where an atom has a large orbital moment."]}, "run_times": {"this_property": ["r²SCAN single point with force-theorem magnetic anisotropy (4 atoms, 9×9×9 k-mesh, spin-polarised): 22 s on 4 vCPUs (Intel Xeon)."]}}